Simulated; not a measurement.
{"material": "amorphous SiO₂/largely crystalline HfO₂ with an oxide layer of 75% Lu and 25% La", "family": "dipole layers between amorphous silica and largely crystalline hafnia", "design": {"dopant": "La", "codopant": "Lu", "share": 75}, "added_cations_1e14_per_cm2": {"La": 1.81, "Lu": 5.44}, "method": "Learned potentials made this structure. NEP89 quenched the two films, and PET-MAD relaxed them, and then, with every mass set to 25 u, melted the middle of the stack at 5000 K, held it at 3200 K for 4.5 ps, cooled it to 1400 K in 9 ps and then to 100 K, and relaxed it. r²SCAN at 500 eV (PAW, Γ point, dipole correction) then relaxed it for up to 12 steps, towards 0.12 eV/Å. Atoms tagged 0 stayed where the potentials put them, and those tagged 2 moved as one body. The undoped stacks' and crystalline oxides' values were calculated beforehand in the DFT code, with the same PAW files. A threshold shift is the vacuum step of a blank, which is the same stack with a layer of HfO₂, less this stack's.", "check_against_measurements": "This method missed its check: for six elements, differences between mean shifts were 0.32 V off, where 0.25 was allowed and predicting no change gives 0.44. That supports a large change's direction, and not its size. The other quantities are unchecked. No measured shift was compared for Lu.", "limits": "There is no silicon channel, gate metal or fixed charge, and the layer was put at the interface by hand. The potentials have no explicit long-range electrostatics. PET-MAD's energies favour large dipoles more than r²SCAN's do, so it probably exaggerates differences between layers. The slab's free faces can set its gap. The melt's height is fixed by an assumed volume for each oxide, which the added thickness mostly repeats.", "note": "This is one small glass. Its step scatters from glass to glass by 0.6 to 1.2 V, depending on the layer, so only the mean of many is a prediction. A state's shares are as the DFT code divides it among the atoms, and another division would give other shares.", "zero_of_the_shifts": "The blank only adds HfO₂ to HfO₂, which should shift nothing, yet its vacuum step lies 0.26 ± 0.05 V from that of the stack with no layer, for an unknown cause. So the zero of these shifts is unsure by about that much, and those from the blank were mostly more negative than the measured ones.", "threshold_shift_of_all_cells_V": {"mean": -0.294, "standard_error": 0.073, "cells": 128, "mean_from_the_stack_with_no_layer": -0.029}, "r2SCAN": {"vacuum_step_hafnia_less_silica_eV": -1.285, "slab_gap_eV": 4.291, "highest_filled_state_shares": {"Si": 0.0, "O": 0.85, "Hf": 0.02, "Lu": 0.12, "La": 0.01}, "lowest_empty_state_shares": {"Si": 0.0, "O": 0.45, "Hf": 0.52, "Lu": 0.02, "La": 0.01}, "threshold_shift_V": -0.12, "largest_force_left_eV_per_angstrom": 0.092, "dopants": {"La": {"effective_coordination_number": 5.29, "oxygen_bond_angstrom": 2.429, "share_of_its_oxygens_on_Si": 0.44, "share_of_its_oxygens_on_Hf": 0.44}, "Lu": {"effective_coordination_number": 4.93, "oxygen_bond_angstrom": 2.188, "share_of_its_oxygens_on_Si": 0.33, "share_of_its_oxygens_on_Hf": 0.57}}, "Si_O_Si_bridges": 44, "oxygens_on_one_Si": 8, "O_O_bonds": 0}, "structure_from_the_learned_potentials": {"cell_angstrom": [10.5, 10.5, 29.0], "elements": "Si O Si O O Si Si O Si O O O O Si O Si O O O O Si O Si O O Si Si Si O O O O Si O O Si O O O Si O O O Si O Si O O O O O O O Si Si O O O O O O O Si Si Si O Si O O Si O O O Hf O O O Hf Hf O Hf O O O O O O O O O O Hf O O O Hf O O O Hf O O O O O Hf O O O Hf O Hf O Hf Hf O Hf O O O O O Hf Hf O Hf Hf O O O Hf O Hf Hf O O Hf O O O Hf O Hf Hf O Lu Lu O O O Lu O O O O O O La La O Lu O Lu Lu", "tags": "00001100011011111111101000011110101011010100110101001100111000000000110012211121221212212221111111212211222122122122121112221111221221122122211111111111111111111111", "positions_angstrom": [[4.75, 7.036, 8.725], [2.42, 5.132, 5.979], [0.911, 1.338, 6.244], [9.968, 1.146, 5.475], [8.559, 0.586, 12.304], [7.33, 5.617, 9.398], [4.015, 5.354, 6.356], [6.361, 6.863, 8.935], [9.177, 10.267, 5.908], [0.013, 8.259, 10.21], [4.312, 4.763, 12.775], [8.077, 5.046, 8.077], [2.246, 3.488, 12.679], [4.412, 0.604, 11.123], [6.628, 4.322, 10.122], [0.38, 8.204, 11.843], [3.162, 4.37, 10.321], [9.807, 7.122, 12.389], [4.579, 0.658, 9.506], [2.254, 8.716, 9.295], [1.732, 4.662, 9.551], [4.184, 5.686, 7.965], [3.034, 8.5, 10.691], [8.884, 2.545, 8.19], [4.571, 6.675, 5.568], [6.017, 2.934, 6.331], [1.333, 4.062, 6.572], [6.079, 9.02, 12.654], [4.198, 7.452, 10.206], [7.611, 5.871, 13.003], [3.249, 9.98, 11.317], [9.097, 10.41, 7.548], [0.731, 3.38, 12.171], [2.568, 8.235, 5.588], [4.091, 2.135, 11.661], [8.727, 3.839, 7.216], [0.365, 9.392, 12.936], [6.841, 1.618, 9.95], [7.56, 3.459, 6.127], [8.235, 6.891, 11.968], [10.188, 4.301, 6.579], [8.702, 2.924, 11.162], [1.618, 2.688, 5.738], [0.97, 7.788, 8.94], [1.342, 6.202, 9.153], [9.436, 1.436, 11.331], [4.386, 8.223, 7.664], [0.413, 1.824, 11.867], [6.209, 0.022, 7.583], [9.67, 0.684, 9.934], [0.701, 8.116, 7.406], [10.209, 9.089, 5.387], [0.656, 4.196, 10.725], [3.57, 3.738, 11.772], [6.171, 10.5, 5.953], [0.667, 1.459, 7.843], [8.336, 6.289, 10.451], [6.473, 2.914, 12.399], [5.662, 10.456, 11.944], [5.818, 1.536, 5.492], [7.659, 10.104, 5.378], [1.819, 3.884, 8.094], [4.148, 8.184, 6.042], [5.887, 1.155, 8.693], [1.2, 8.951, 6.102], [4.926, 4.071, 5.939], [9.696, 1.158, 8.434], [5.078, 9.391, 5.452], [10.473, 3.716, 13.586], [7.064, 2.946, 10.902], [1.77, 10.483, 6.113], [5.759, 2.565, 7.902], [7.37, 8.303, 11.942], [4.338, 2.451, 23.198], [0.337, 9.455, 21.61], [6.684, 5.369, 17.874], [7.569, 9.994, 17.114], [8.871, 8.063, 17.143], [7.004, 7.701, 22.095], [2.619, 9.502, 16.422], [4.34, 5.95, 23.197], [3.194, 0.702, 23.62], [4.446, 4.262, 19.67], [5.637, 7.699, 23.568], [6.99, 4.236, 19.984], [0.34, 5.953, 21.609], [5.588, 9.454, 21.611], [6.683, 0.773, 19.96], [0.385, 4.201, 23.564], [8.114, 2.451, 21.806], [8.116, 5.951, 21.804], [0.564, 2.368, 19.395], [9.38, 3.35, 16.62], [8.795, 8.94, 19.087], [9.76, 4.015, 19.474], [0.466, 5.842, 19.386], [7.717, 1.563, 15.047], [1.929, 7.292, 14.897], [8.444, 4.201, 23.618], [8.367, 4.308, 18.122], [5.585, 2.452, 21.611], [3.196, 7.702, 23.619], [1.504, 0.614, 19.917], [9.36, 6.21, 18.06], [0.334, 2.45, 21.607], [9.589, 2.45, 23.194], [3.193, 4.202, 23.622], [6.953, 7.543, 16.564], [5.635, 4.2, 23.567], [9.592, 9.45, 23.198], [9.838, 1.003, 18.536], [9.589, 5.95, 23.195], [0.388, 0.702, 23.567], [5.565, 5.852, 16.295], [1.753, 4.201, 22.094], [2.866, 9.452, 21.807], [8.536, 1.394, 16.836], [5.588, 5.951, 21.61], [6.617, 7.648, 19.955], [1.711, 4.189, 19.929], [1.693, 5.698, 17.832], [8.446, 0.703, 23.622], [4.34, 9.451, 23.196], [7.003, 0.701, 22.096], [9.386, 8.569, 15.319], [0.214, 9.518, 19.352], [5.634, 5.907, 19.521], [10.246, 0.815, 15.547], [2.863, 2.452, 21.809], [2.867, 5.95, 21.808], [5.72, 9.217, 16.044], [5.636, 0.703, 23.569], [1.752, 0.7, 22.092], [3.12, 4.183, 18.126], [5.121, 9.425, 17.993], [8.115, 9.452, 21.814], [1.754, 7.701, 22.093], [1.177, 7.718, 19.904], [8.446, 7.698, 23.621], [0.387, 7.702, 23.566], [7.002, 4.201, 22.093], [7.252, 2.543, 17.974], [6.726, 9.481, 19.13], [5.787, 2.585, 19.461], [4.762, 8.121, 12.763], [8.631, 10.286, 14.137], [0.916, 9.192, 15.084], [6.638, 9.388, 14.162], [6.361, 4.413, 15.217], [1.646, 2.704, 17.678], [3.318, 0.866, 16.943], [4.283, 2.279, 18.226], [4.558, 7.461, 15.49], [2.739, 2.009, 15.261], [5.038, 0.592, 15.74], [4.312, 6.414, 18.099], [0.392, 8.687, 17.519], [4.9, 2.647, 14.529], [8.108, 3.86, 13.799], [2.041, 7.695, 11.796], [2.689, 7.453, 16.9], [3.931, 4.552, 16.301], [3.491, 6.74, 13.541], [0.778, 2.692, 15.486]]}, "structure_after_r2SCAN": {"cell_angstrom": [10.5, 10.5, 29.0], "elements": "Si O Si O O Si Si O Si O O O O Si O Si O O O O Si O Si O O Si Si Si O O O O Si O O Si O O O Si O O O Si O Si O O O O O O O Si Si O O O O O O O Si Si Si O Si O O Si O O O Hf O O O Hf Hf O Hf O O O O O O O O O O Hf O O O Hf O O O Hf O O O O O Hf O O O Hf O Hf O Hf Hf O Hf O O O O O Hf Hf O Hf Hf O O O Hf O Hf Hf O O Hf O O O Hf O Hf Hf O Lu Lu O O O Lu O O O O O O La La O Lu O Lu Lu", "tags": "00001100011011111111101000011110101011010100110101001100111000000000110012211121221212212221111111212211222122122122121112221111221221122122211111111111111111111111", "positions_angstrom": [[4.75, 7.036, 8.725], [2.42, 5.132, 5.979], [0.911, 1.338, 6.244], [9.968, 1.146, 5.475], [8.559, 0.681, 12.241], [7.304, 5.588, 9.384], [4.015, 5.354, 6.356], [6.361, 6.863, 8.935], [9.177, 10.267, 5.908], [-0.044, 8.218, 10.158], [4.424, 4.744, 12.654], [8.077, 5.046, 8.077], [2.308, 3.535, 12.624], [4.404, 0.572, 11.09], [6.59, 4.278, 10.07], [0.333, 8.142, 11.771], [3.207, 4.34, 10.264], [9.808, 7.034, 12.337], [4.568, 0.659, 9.482], [2.221, 8.753, 9.308], [1.774, 4.676, 9.526], [4.184, 5.686, 7.965], [3.016, 8.502, 10.69], [8.884, 2.545, 8.19], [4.571, 6.675, 5.568], [6.017, 2.934, 6.331], [1.333, 4.062, 6.572], [6.052, 8.924, 12.538], [4.153, 7.437, 10.179], [7.628, 5.802, 13.042], [3.218, 9.987, 11.311], [9.097, 10.41, 7.548], [0.795, 3.407, 12.12], [2.568, 8.235, 5.588], [4.105, 2.097, 11.645], [8.727, 3.839, 7.216], [0.26, 9.35, 12.833], [6.88, 1.574, 9.913], [7.56, 3.459, 6.127], [8.226, 6.791, 11.964], [10.188, 4.301, 6.579], [8.745, 2.95, 11.059], [1.618, 2.688, 5.738], [0.97, 7.788, 8.94], [1.403, 6.218, 9.14], [9.49, 1.472, 11.277], [4.386, 8.223, 7.664], [0.472, 1.85, 11.812], [6.209, 0.022, 7.583], [9.721, 0.66, 9.921], [0.701, 8.116, 7.406], [10.209, 9.089, 5.387], [0.694, 4.234, 10.696], [3.64, 3.718, 11.711], [6.171, 10.5, 5.953], [0.667, 1.459, 7.843], [8.324, 6.183, 10.459], [6.51, 2.831, 12.317], [5.666, 10.397, 11.877], [5.818, 1.536, 5.492], [7.659, 10.104, 5.378], [1.819, 3.884, 8.094], [4.148, 8.184, 6.042], [5.887, 1.155, 8.693], [1.2, 8.951, 6.102], [4.926, 4.071, 5.939], [9.696, 1.158, 8.434], [5.078, 9.391, 5.452], [10.539, 3.705, 13.528], [7.098, 2.92, 10.831], [1.77, 10.483, 6.113], [5.759, 2.565, 7.902], [7.371, 8.219, 11.848], [4.44, 2.127, 22.892], [0.44, 9.131, 21.304], [6.732, 5.091, 17.596], [7.586, 9.698, 16.908], [8.874, 7.758, 16.891], [7.106, 7.377, 21.789], [2.661, 9.225, 16.274], [4.442, 5.626, 22.891], [3.297, 0.378, 23.314], [4.532, 3.962, 19.404], [5.739, 7.376, 23.262], [7.072, 3.935, 19.689], [0.442, 5.629, 21.304], [5.69, 9.13, 21.306], [6.783, 0.482, 19.68], [0.487, 3.877, 23.259], [8.216, 2.127, 21.5], [8.218, 5.628, 21.499], [0.616, 2.045, 19.113], [9.402, 3.07, 16.342], [8.882, 8.634, 18.824], [9.825, 3.693, 19.174], [0.513, 5.516, 19.088], [7.689, 1.305, 14.858], [1.9, 7.074, 14.737], [8.546, 3.878, 23.312], [8.41, 4.021, 17.847], [5.687, 2.129, 21.305], [3.298, 7.378, 23.313], [1.595, 0.297, 19.608], [9.404, 5.906, 17.787], [0.437, 2.126, 21.301], [9.692, 2.126, 22.888], [3.296, 3.878, 23.316], [6.971, 7.245, 16.317], [5.738, 3.876, 23.261], [9.694, 9.126, 22.892], [9.894, 0.687, 18.28], [9.691, 5.626, 22.889], [0.49, 0.378, 23.261], [5.578, 5.565, 16.045], [1.855, 3.878, 21.788], [2.968, 9.128, 21.502], [8.552, 1.092, 16.598], [5.69, 5.627, 21.304], [6.74, 7.305, 19.674], [1.788, 3.868, 19.64], [1.716, 5.347, 17.541], [8.548, 0.379, 23.316], [4.442, 9.128, 22.89], [7.105, 0.378, 21.79], [9.386, 8.318, 15.102], [0.293, 9.198, 19.059], [5.697, 5.611, 19.233], [10.258, 0.553, 15.323], [2.965, 2.128, 21.503], [2.969, 5.626, 21.502], [5.714, 8.93, 15.88], [5.738, 0.379, 23.263], [1.854, 0.377, 21.787], [3.19, 3.875, 17.886], [5.167, 9.063, 17.831], [8.217, 9.128, 21.508], [1.857, 7.378, 21.788], [1.288, 7.389, 19.584], [8.548, 7.375, 23.315], [0.489, 7.379, 23.26], [7.104, 3.878, 21.788], [7.295, 2.257, 17.708], [6.788, 9.168, 18.914], [5.861, 2.278, 19.182], [4.702, 8.081, 12.612], [8.671, 10.048, 13.898], [0.918, 8.988, 14.98], [6.638, 9.218, 14.034], [6.424, 4.075, 15.104], [1.698, 2.389, 17.398], [3.282, 0.612, 16.742], [4.32, 1.981, 18.002], [4.552, 7.193, 15.274], [2.751, 1.654, 14.987], [5.047, 0.307, 15.615], [4.338, 6.096, 17.841], [0.445, 8.351, 17.233], [5.008, 2.295, 14.371], [8.18, 3.697, 13.726], [1.996, 7.675, 11.746], [2.681, 7.164, 16.731], [3.975, 4.221, 16.058], [3.476, 6.611, 13.386], [0.84, 2.428, 15.258]]}, "run_times": ["melt and quench of 2 cells with the learned potential PET-MAD, 64 runs (164 atoms): 2,063 to 4,478 s each on 4 vCPUs (AMD EPYC, Intel Xeon).", "r²SCAN relaxation, 128 runs (164 atoms): 134 to 1,118 s each on 16 vCPUs (AMD EPYC, Intel Xeon).", "HSE06 single point, 4 runs (164 atoms): 460 to 933 s each on 16 vCPUs (AMD EPYC, Intel Xeon)."]}